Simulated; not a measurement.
{"formula": "LaFeBC", "space_group": "P4/nmm", "property": "altermagnetism and spin splitting", "method": {"name": "r²SCAN", "program": "dft", "known_error": "Its classing of a given order agreed with a second analysis for all 137 antiferromagnets in our tests, so it is as sure as the calculated order and structure."}, "notes": ["The remaining notes are on the crystal's structure and ground state.", "r²SCAN puts the magnetic metals Cr, Fe and Co too low in energy beside many of their compounds, so one that has been made can seem unstable, most of all where that element is among its competing phases.", "r²SCAN can give a metal moments that are too large, or that the real one lacks, and can choose the wrong order."], "structure": {"origin_choice": 2, "cell": {"a": 3.787, "c": 8.133}, "sites": [["La", "2c", 0.25, 0.25, 0.3317], ["Fe", "2a", 0.75, 0.25, 0], ["B", "2c", 0.25, 0.25, 0.8436], ["C", "2c", 0.25, 0.25, 0.6618]], "relaxed_in": "r²SCAN", "starting_structure": "a guess, made by putting other elements into a known structure and scaling its cell"}, "values": {"is_altermagnet": false, "largest_spin_moment_within_a_sphere_μB": 2.68}, "ground_state": {"method": "r²SCAN", "program": "dft", "energy_above_hull_meV_per_atom": 180, "magnetic_order": "antiferromagnetic"}, "notes_on_the_results": {"notes": ["In the calculated order, spins are parallel out to 8.03 Å, and opposed in all of the Fe–Fe pairs at 8.13 Å and in none at 8.47 Å. The real crystal's pattern can be another.", "It isn't an altermagnet, since a translation takes one spin's atoms to the other's, which makes the two spins' bands the same at every k-point. None of the orders that were searched is one."]}}